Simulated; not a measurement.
{"formula": "Cr3RhIr4", "space_group": "I4/mmm", "property": "plasma frequency and Fermi velocity", "method": {"name": "r²SCAN", "program": "The DFT code and BoltzTraP2 26.3.1", "known_error": "In our tests on 28 metals, its plasma frequencies missed the measured ones by 13% in the median and were mostly too high, most of all in the magnets Fe and FeSn, at 1.7 and 2.6 times the measured."}, "notes": ["BoltzTraP2 interpolated the bands from 598 irreducible k-points. The sums over the Fermi surface are at 300 K, without spin–orbit coupling. The plasma frequency is Drude's, unscreened. All electrons are taken to have one mean free path λ, which isn't calculated. Correlations that make electrons heavier are left out.", "These are the figures of the magnetic order that is given, and can change much with that order.", "The remaining notes are on the crystal's structure and ground state.", "r²SCAN can give a metal moments that are too large, or that the real one lacks, and can choose the wrong order.", "r²SCAN's large moments on Cr made several metals' volumes over 5% too large in our tests."], "values": {"plasma_frequency_eV": 4.45, "rms_fermi_velocity_1e5_m_per_s": 3.78, "resistivity_times_mean_free_path_1e-16_ohm_m2": 10.3, "lowest_plasma_frequency_eV": 2.67, "highest_plasma_frequency_eV": 5.11, "resistivity_times_mean_free_path_along_best_axis_1e-16_ohm_m2": 7.91, "resistivity_times_mean_free_path_along_worst_axis_1e-16_ohm_m2": 26.3}, "structure": {"cell": {"a": 3.806, "c": 15.09}, "sites": [["Cr", "2a", 0, 0, 0], ["Cr", "4e", 0, 0, 0.2485], ["Rh", "2b", 0, 0, 0.5], ["Ir", "8g", 0, 0.5, 0.1256]], "relaxed_in": "r²SCAN", "starting_structure": "a calculated one from the Alexandria database"}, "ground_state": {"method": "r²SCAN", "program": "dft", "energy_above_hull_meV_per_atom": 0, "magnetic_order": "antiferromagnetic"}, "notes_on_the_results": {"notes": ["The plasma frequency is 5.11 eV in the ab plane and 2.67 along c, with a root mean square of 4.45. On their own k-mesh, these sums have 0.73 states per eV and atom at the Fermi level.", "The resistivity times λ is 7.91 × 10⁻¹⁶ Ω m² in the ab plane and 26.3 along c, with a harmonic mean of 10.3."]}, "run_times": {"this_property": ["r²SCAN single point with band energies, 8 runs (16 atoms, 392 k-points, spin-polarised): from 20 s (bands at 45 k-points) to 80 s (bands at 320 k-points) on 16 vCPUs (AMD EPYC), summing to 7.1 min.", "BoltzTraP2, band interpolation and Boltzmann transport, 4 runs (16 atoms, 38 bands): from 8 s (45 irreducible k-points) to 16 s (598 irreducible k-points) on 4 vCPUs (AMD EPYC), summing to 42 s.", "Together these used 1.9 vCPU-hours."]}}